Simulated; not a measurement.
{"formula": "YMg5Au2", "space_group": "Immm", "property": "Mössbauer parameters", "of": {"nucleus": "197Au"}, "method": {"name": "r²SCAN", "program": "dft", "known_error": "Those of linear gold(I) were 11 to 38% too small, and those of square-planar gold(III) up to 1.9 mm/s off, most of all where the measured one is near zero."}, "notes": ["Spin–orbit coupling is left out, which can move the gradients at and beside Au. In our tests it moved some heavy elements' by next to nothing, and Bi's in Bi₂Se₃ by over half.", "The line was fitted to shifts from −1.47 to +2.45 mm/s, so one outside that range may be further off."], "structure": {"cell": {"a": 3.93, "b": 8.482, "c": 10.432}, "sites": [["Y", "2a", 0, 0, 0], ["Mg", "2d", 0.5, 0, 0.5], ["Mg", "8l", 0, 0.1898, 0.3461], ["Au", "4j", 0.5, 0, 0.2264]], "relaxed_in": "r²SCAN", "starting_structure": "a guess, made by putting other elements into a known structure and scaling its cell"}, "values": {"sites": {"Au": {"isomer_shift_mm_per_s": null, "quadrupole_splitting_mm_per_s": 1.54, "Vzz_1e21_V_per_m2": 14.5, "asymmetry": 0.08, "Vzz_axis": "along a"}}}, "ground_state": {"method": "r²SCAN", "program": "dft", "energy_above_hull_meV_per_atom": 36, "magnetic_order": "none"}, "notes_on_the_results": {"notes": ["The parameters are for atoms at rest. Velocities are for the γ ray of 77.3 keV. The splitting has the sign of eQVzz, for the ground level's tabulated quadrupole moment Q of +547 mb (Stone, IAEA, INDC(NDS)-0833, 2021).", "At Au the isomer shift comes out as +6.11 mm/s.", "By Löwdin's projections in the DFT code, Au's d orbitals hold 9.77 electrons, and dxy + dx²−y² − (dxz + dyz)/2 − dz² is 0.00, with z along the axis of Vzz. These counts move charge from anions to cations, so they compare only between sites with like neighbours, and to about 0.03 electron. A positive imbalance makes Vzz more positive, but uneven p orbitals, which aren't counted, often outweigh it.", "The isomer shift is against a source in Pt, from the density at the nucleus by a straight line that is fitted to the measured shifts of 12 sites. It misses those by nearly a fifth of their range, so the shift isn't given as a value."]}, "run_times": {"this_property": ["r²SCAN single point with electric field gradients (8 atoms, 2,304 k-points): 96 s on 4 vCPUs (Intel Xeon).", "r²SCAN single point with electric field gradients on a coarser k-mesh as a check (8 atoms, 1,080 k-points): 63 s on 4 vCPUs (Intel Xeon).", "r²SCAN single point (8 atoms, 640 k-points): 25 s on 4 vCPUs (AMD EPYC).", "Together these used 12 vCPU-minutes."]}}